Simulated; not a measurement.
{"formula": "MnMoO4", "space_group": "C2/m", "property": "a structure, formation energy and energy above competing phases from up to four learned potentials", "method": {"name": "a look by learned potentials, starting from the crystal as relaxed in r²SCAN+U (U = 1.7 eV on Mn and 2.7 eV on Mo)", "program": "UPET 0.3.1; MACE 0.3.16; ASE 3.30", "run_in": "the learned potential PET-OMATPES", "as_run": ["Learned potentials relaxed the crystal again, with its symmetry kept, so the structure and all values here come from their relaxations and not from DFT's. They give no moments and no gap. This is PET-OMATPES's structure."], "in_general": "Up to four learned potentials, and not DFT, relax the crystal, its elements and its likeliest competing phases: PET-MAD 1.6 and PET-OMATPES, which learned r²SCAN, and PET-OMat and MACE-MPA-0, which learned PBE. The first that suits it gives the values. None has dispersion or tells magnetic orders apart. For nine in ten dense, nonmagnetic crystals, volume was within 1% of r²SCAN's, and energy above competing phases within 25 meV per atom. ASE relaxes each structure, and our own scripts compare their energies. A gas is taken as a solid, with a fixed correction to r²SCAN's gas in the potentials that learned that functional."}, "notes": ["potential | learned from | space group | volume (Å³ per atom) | formation energy (eV per atom) | height above the lowest mixture (meV per atom) | height above the formula's lowest other listed structure (meV per atom)", "PET-OMATPES learned plain r²SCAN, with no Hubbard U and no fitted references, so its energies aren't on the scale of a ground state in r²SCAN+U.", "Fixed settings of the potentials' relaxations of a crystal and its competing phases, unless a run says otherwise: BFGS moves the atoms and the cell together, in steps of up to 0.15 Å, until the forces are under 0.003 eV/Å or ten energies in a row lie within 0.04 meV per atom. It stops after 300 steps, or fewer in a cell of over 20 atoms, and has then settled only if its energy moved by under 2 meV per atom in the last fifth of those steps."], "structure": {"cell": {"a": 10.531, "b": 9.528, "c": 7.174, "beta": 106.48}, "sites": [["Mn", "4g", 0, 0.1835, 0], ["Mn", "4i", 0.2058, 0, 0.3628], ["Mo", "4h", 0, 0.2501, 0.5], ["Mo", "4i", 0.2696, 0, 0.9057], ["O", "4i", 0.1424, 0, 0.0367], ["O", "4i", 0.1995, 0, 0.652], ["O", "8j", 0.0419, 0.1531, 0.3094], ["O", "8j", 0.1361, 0.348, 0.03], ["O", "8j", 0.1378, 0.3539, 0.6073]], "relaxed_in": "r²SCAN+U (U = 1.7 eV on Mn and 2.7 eV on Mo)", "starting_structure": "a measured one from the Crystallography Open Database"}, "values": {"volume_in_a_learned_potential_at_its_own_relaxed_structure_in_Å³_per_atom": 13.98, "formation_energy_in_a_learned_potential_at_its_own_relaxed_structures_in_eV_per_atom": -2.15, "energy_above_competing_phases_in_a_learned_potential_at_its_own_relaxed_structures_in_meV_per_atom": 23}, "notes_on_the_results": {"notes": ["Learned potentials relaxed the crystal again, with its symmetry kept, so the structure and all values here come from their relaxations and not from DFT's. They give no moments and no gap. This is PET-OMATPES's structure.", "Relaxed MnMoO₄: space group C2/m, 24 atoms in the primitive cell, 13.98 Å³ per atom, 4.25 g/cm³", "{\"group\": \"C2/m\", \"cell\": {\"a\": 10.444, \"b\": 9.412, \"c\": 7.134, \"beta\": 106.85}, \"sites\": [[\"Mn\", \"4g\", 0, 0.1827, 0], [\"Mn\", \"4i\", 0.2049, 0, 0.3615], [\"Mo\", \"4h\", 0, 0.2498, 0.5], [\"Mo\", \"4i\", 0.2692, 0, 0.9039], [\"O\", \"4i\", 0.1418, 0, 0.0366], [\"O\", \"4i\", 0.1978, 0, 0.6476], [\"O\", \"8j\", 0.0417, 0.1527, 0.3066], [\"O\", \"8j\", 0.1353, 0.3463, 0.0308], [\"O\", \"8j\", 0.1396, 0.3549, 0.6073]]}", "Neighbours: Mn1 and Mn2 have 6 O at 2.06 to 2.23 Å [MnO₆ octahedron, angles 79 to 99°]. Mo1 and Mo2 have 4 O at 1.74 to 1.84 Å [MoO₄ tetrahedron, angles 105 to 119°]. O1 has 1 Mo at 1.84 Å and 3 Mn (1 at 2.22 and 2 at 2.23 Å). O2, O4 and O5 have 1 Mo at 1.74 to 1.76 Å and 1 Mn at 2.06 to 2.08 Å (Mo–O–Mn 154 to 166°). O3 has 1 Mo at 1.81 Å and 2 Mn at 2.12 and 2.18 Å. The shortest Mn–Mn distance is 3.31 Å and Mn–Mo 3.51 Å.", "PET-OMATPES | r²SCAN | C2/m | 13.98 | −2.150 | −51 | 23", "PET-OMat | PBE | C2/m | 14.94 | not given | not given | −12", "MACE-MPA-0 | PBE | C2/m | 15.19 | not given | not given | −23", "Each potential's energies are on its own scale. It relaxed the elements too, and the listed phases that were likeliest to compete: 17 compounds of other formulas and 2 other structures of this formula. In PET-OMATPES the energy above these competing phases is 23 meV per atom, which is the height above the lowest other listed structure.", "PET-MAD is left out, since it learned from calculations without spin. PET-OMat and MACE-MPA-0 learned the oxides and fluorides of Mn and Mo with a Hubbard U and the metal without, so those energies can't be compared. Given the above, the following numbers count as no result, and can be far off. PET-MAD gave a volume of 11.33 Å³ per atom, a formation energy of −1.895 eV per atom, a height of −32 meV per atom above the lowest mixture and a height of −7 meV per atom above the formula's lowest other listed structure. PET-OMat gave a formation energy of −0.846 eV per atom and a height of −82 meV per atom above the lowest mixture. MACE-MPA-0 gave a formation energy of −0.731 eV per atom and a height of −77 meV per atom above the lowest mixture.", "In PET-OMATPES, the lowest mixture is 42% Mn₂O₃ (from the Materials Project, space group Pa-3, relaxed from Pbca), 42% Mo₄O₁₁ (from OQMD, space group P2_1/c) and 17% MoO₂ (from the Materials Project, space group P2_1/c), by atoms. In PET-OMat, it is 60% Mo₉O₂₆ (from the Materials Project, space group P2/c), 39% Mn₃O₄ (space group I4_1/amd) and 1.3% elemental Mo (space group Im-3m), by atoms. In MACE-MPA-0, it is 60% Mo₈O₂₃ (from the Materials Project, space group P2/c), 39% Mn₃O₄ (space group I4_1/amd) and 1.2% elemental Mo (space group Im-3m), by atoms. In PET-MAD, it is 42% Mn₂O₃ (space group Ia-3), 42% Mo₄O₁₁ (from OQMD, space group P2_1/c) and 17% MoO₂ (from the Materials Project, space group P2_1/c), by atoms. In each potential, the formula's lowest other listed structure is MnMoO₄ (from the Materials Project, space group P2/c).", "Relaxing the crystal took 27 steps in PET-OMATPES (from PET-OMat's result), 24 steps in PET-OMat and 27 steps in MACE-MPA-0."]}, "run_times": {"this_calculation": ["The learned potentials MACE-MPA-0, PET-MAD, PET-OMat and PET-OMATPES, relaxation in each, 25 runs: from 24 s (1 atom) to 4.5 min (76 atoms) on 4 vCPUs, summing to 39 min."]}}